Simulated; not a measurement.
{"title": "Further dissociation, on bare amorphous InGaZnO₄: first HfCl₄ dissociates at its bond to Cl; and in this step the fragment gives Cl to the face", "sort": "further dissociation", "process": "Steps of this sort occur in chemical vapour and atomic layer deposition. These molecules and this surface are one of many combinations that were calculated for comparison, and need not be a working process.", "equation": "HfCl₃* → HfCl₂* + Cl*", "notation": "A star marks what is bound to the surface.", "surface": "bare amorphous InGaZnO₄, carrying the product of HfCl₄ → HfCl₃* + Cl*. Its Hf atom is bonded to three O of the face's own", "molecules": ["HfCl₄, hafnium tetrachloride"], "series": [{"series": "on several surfaces: first HfCl₄ dissociates at its bond to Cl; and in this step the fragment gives Cl to the face", "what_changes": "the surface", "here": "bare amorphous InGaZnO₄"}, {"series": "on bare amorphous InGaZnO₄: first HfL₄ dissociates at its bond to L; and in this step the fragment gives L to the face", "what_changes": "the ligand L", "here": "Cl"}, {"series": "on bare amorphous InGaZnO₄: HfCl₄ loses one Cl after another, the first as it arrives from the gas", "what_changes": "the number of ligands already lost", "here": 1}], "method": {"slab": "The slab was cut from a glass that the learned potential PET-MAD-S 1.6 quenched from the melt, and that r²SCAN+rVV10 relaxed to zero stress. Its lower part is held, and carries three split water molecules. That potential placed the water, and annealed the slab, and r²SCAN+rVV10 then chose among several forms. This is one patch of 1.2 nm² of one glass, whose sites differ from each other and from other patches'. For this record DFT relaxed all but the 49 held atoms of the slab's 98 (Ga₁₂HfIn₁₂Zn₁₂H₆O₅₁Cl₄), in a periodic cell of 10.83 by 10.76 Å at 88° (1.16 nm²) that is 27.5 Å high. Any DFT that went into making the slab beforehand, as for its lattice constants, was done in our DFT code, another plane-wave PAW code.", "dft": "Plane-wave PAW DFT in VASP 6.6.1, with a cutoff of 500 eV, the Γ point alone, Gaussian smearing of 0.01 eV and a dipole correction. The PAW datasets are VASP's Cl_h, Ga_d, H_GW, Hf_sv_GW, In_d, O_GW_new and Zn_GW, whose projectors are applied in real space on slabs. Structures were converged on r²SCAN+rVV10's own forces, to 0.03 eV/Å unless a doubt says otherwise, by our optimiser, in which a learned potential only chooses the next point. Each energy is then a single point from a fresh start, with its total moment held at a whole number. Where a closed shell on a slab had orbitals that polarise easily, or a narrow gap, a start with opposed moments was tried too, and a triplet if that won, if the gap was narrow or, in r²SCAN+rVV10, if one atom had filled and empty levels close together. A molecule with a small gap was tried at other total moments. Other methods began from r²SCAN+rVV10's moments, and on a slab kept an open shell's total. The lowest state is given, and that search can miss a lower one. The values in HSE06-D3(BJ), rev-vdW-DF2 and RPBE are such single points on r²SCAN+rVV10's structures, and not those methods' own minima or saddles. RPBE has no dispersion term, so can put a state that dispersion binds, as it does a large adsorbed molecule, far too high. Short launches in RPBE start each run, seed its spins, and print the charges of r²SCAN+rVV10's orbitals, which they then hold still. Their energies and forces, of which VASP can warn, aren't used.", "search": "Paths were searched with the potential PET-MAD (PET-MAD-S 1.6, learned from r²SCAN without spin), with D3(BJ) added. From 21 choices of reacting atoms it relaxed 206 poses with the bonds half made, tried to climb from 32 of them to saddles, and drove the bonds from 20 other starts, and found 33 paths, repeats included. The choices were of these sorts: towards a Ga atom bonded to four O, with the Hf brought to an O atom bonded to three Ga; towards a Ga atom bonded to four O, with the Hf brought to an O atom bonded to one Ga and one In; towards a Ga atom bonded to four O; towards a Zn atom bonded to one Cl and three O, with the Hf brought to an O atom bonded to three Ga; towards a Zn atom bonded to one Cl and three O, with the Hf brought to an O atom bonded to one Ga and one In; towards a Zn atom bonded to one Cl and three O. A second learned potential made 164 further searches for saddles. The path that is given began as the second potential's proposal. 7 of the lowest paths were then tried in DFT. The record gives one that runs downhill from the gas if there is one, and otherwise the lowest, preferring those without side reactions. Each saddle has a negative curvature in DFT, and was followed down on both sides. A lower path, or another reaction altogether, may exist.", "zero_point_terms": "They are harmonic, from the vibrations of 13 atoms at and around the reacting bonds, with all the others held. Each is for r²SCAN+rVV10's own states, and needn't suit a method whose value is between others. DFT's are from central differences of 0.03 Å, which soften the turning of an X–H, so that a free H₂'s or HF's reads up to about 200i cm⁻¹. "}, "known_errors": ["This sort of step hasn't been checked against measurements. Where 17 of our saddles' energies from the gas were set against experiments, mostly for small molecules on silicon and metals, r²SCAN+rVV10 was off by 0.38 eV on average (70% of their mean size), and too low in 16. On the same structures the error was 0.30 eV (55%) in rev-vdW-DF2, 0.28 eV (51%) in RPBE. These checks, and any counts of repeated searches, are from calculations in our DFT code, another code. On our DFT code's structures for 81 cases, VASP's barriers and energies differed from that code's by a mean 0.016 eV in r²SCAN+rVV10 (1.4% of their mean size), by 0.009 eV or less in HSE06-D3(BJ) and RPBE (under 1%), and by 0.031 eV in rev-vdW-DF2 (3%). In the 38 quickest of 64 cases that were repeated whole, r²SCAN+rVV10's values differed by a median 0.013 eV (1%). But three of those searches ended with another path or site, and had values up to fourfold, or 1.5 eV, apart.", "In 97 random steps of this kind, searched with one potential, a second search with twice the tries found a path more than 0.1 eV lower, or one with no barrier, in 16, where barriers averaged 0.9 eV. Three slower ones hadn't ended, and neither search can find a mechanism that wasn't among its routes.", "In our DFT code, a finer k-mesh moved barriers and reaction energies by under 0.01 eV on average (under 1%), and by 0.17 eV at most.", "Energies are electronic ones, extrapolated to no smearing, with no zero-point, thermal or entropy terms and no spin–orbit coupling. They hold for this slab and coverage, and the slab's size wasn't varied for this case."], "doubts": ["Some of these results are doubtful; see the notes after them."], "reacting_bonds": {"site_and_mechanism": "towards a Ga atom bonded to four O, with the Hf brought to an O atom bonded to three Ga", "bonds_to_form": ["Cl98–Ga70"], "bonds_to_break": ["Hf94–Cl98"], "pairs_that_the_search_drew_together": ["Hf94–O79"], "bonds_free_to_break_or_stay": ["O79–Ga70"]}, "outcome": "One saddle was found on the path.", "values": [{"quantity": "barrier", "definition": "The energy of the saddle less that of the surface before the step. The path itself starts 0.06 eV above the latter, and no barrier between those two was calculated.", "eV": {"r²SCAN+rVV10": 0.29, "HSE06-D3(BJ)": 0.27, "rev-vdW-DF2": 0.34, "RPBE": 0.23}, "agreement": "The slab's 3 methods with dispersion span 0.07 eV, or 24% of r²SCAN+rVV10's value.", "zero_point_term_to_add_eV": {"r²SCAN+rVV10": 0.0}}, {"quantity": "reverse barrier", "definition": "The energy of the saddle less that of the path's end.", "eV": {"r²SCAN+rVV10": 0.01, "HSE06-D3(BJ)": 0.01, "rev-vdW-DF2": 0.03, "RPBE": 0.06}, "agreement": "The slab's 3 methods with dispersion span 0.02 eV.", "zero_point_term_to_add_eV": {"r²SCAN+rVV10": 0.0}}, {"quantity": "reaction energy", "definition": "The energy of the path's end less that of the surface before the step. It's negative where the step releases energy. The product is the minimum in which this path ends, and may not be the lowest.", "eV": {"r²SCAN+rVV10": 0.28, "HSE06-D3(BJ)": 0.26, "rev-vdW-DF2": 0.32, "RPBE": 0.17}, "agreement": "The slab's 3 methods with dispersion agree on the sign, and span 0.06 eV, or 21% of r²SCAN+rVV10's value. RPBE, without dispersion, has the same sign as r²SCAN+rVV10.", "zero_point_term_to_add_eV": {"r²SCAN+rVV10": 0.01}}, {"quantity": "reaction energy to the lowest product found", "definition": "The same equation's energy, to the lowest product of a separate search over sites and conformers, which a learned potential proposed and DFT relaxed. No path to that product was calculated. This case's series take this value. Its route or site, before it relaxed: towards a Ga atom bonded to four O, with the Hf brought to an O atom bonded to three Ga. In it O79 is bonded to Ga70, Ga84 and Hf94; Ga84 is bonded to O69, O79, O82 and Cl95; Hf94 is bonded to O68, O82, O74, O79, Cl97 and Cl98; Cl95 is bonded to Ga84. The surface has also rebuilt (Zn62–O66, Zn62–Cl98, In63–O72, Zn73–Cl96 and O80–Ga81 formed, and Zn62–O80, Zn62–Cl97 and Zn73–O80 parted), which the value includes.", "eV": {"r²SCAN+rVV10": -0.26, "HSE06-D3(BJ)": -0.28, "rev-vdW-DF2": -0.16, "RPBE": -0.28}, "agreement": "The slab's 3 methods with dispersion agree on the sign, and span 0.12 eV, or 46% of r²SCAN+rVV10's value. RPBE, without dispersion, has the same sign as r²SCAN+rVV10."}], "rate_constants": {"about": "log₁₀ of rates in s⁻¹ over one saddle at one site, by harmonic transition-state theory. Each takes its method's energies, and r²SCAN+rVV10's quantum vibrations of the atoms that the zero-point terms cover, with those under 50 cm⁻¹ raised to that. The spread is that of the methods with dispersion. It isn't the whole error, since tunnelling, other paths, anharmonic motion and the other atoms' entropy are left out. None is given where a barrier is too low for the theory, or from a molecule that the method binds by under 3kT. They haven't been checked against measurements, and aren't rates of growth or etching.", "tables": [{"of": "From the surface before the step over the saddle.", "rates": [{"celsius": 100, "log10_per_second": {"r²SCAN+rVV10": 7.8, "HSE06-D3(BJ)": 8.2, "rev-vdW-DF2": 7.2, "RPBE": 8.7}, "spread_in_decades": 1.0}, {"celsius": 200, "log10_per_second": {"r²SCAN+rVV10": 8.7, "HSE06-D3(BJ)": 8.9, "rev-vdW-DF2": 8.2, "RPBE": 9.3}, "spread_in_decades": 0.7}, {"celsius": 300, "log10_per_second": {"r²SCAN+rVV10": 9.2, "HSE06-D3(BJ)": 9.4, "rev-vdW-DF2": 8.8, "RPBE": 9.8}, "spread_in_decades": 0.6}, {"celsius": 400, "log10_per_second": {"r²SCAN+rVV10": 9.6, "HSE06-D3(BJ)": 9.8, "rev-vdW-DF2": 9.2, "RPBE": 10.1}, "spread_in_decades": 0.6}]}]}, "notes": ["HSE06-D3(BJ)'s exact exchange is on VASP's coarser grid (PRECFOCK = Fast). "], "states": {"about": "All of these are r²SCAN+rVV10's, unless a key names another method. An atom's number is its place in the cell, and a bonded neighbour is any atom within about 1.3 times the sum of the covalent radii, which at a saddle can be a mere contact. Energies count from the surface before the step, with any arriving gas far away. An imaginary wavenumber is from DFT's curvature along a direction that the optimiser's model gave, so its size is roughly a lower limit. A slab's gap and edges are those of the whole thin slab at its k-points, surface states and underside included, so they aren't the material's own. The dipole is the whole cell's, and is positive where its positive end is on top. Bader's charges are from VASP's smooth valence density, in basins that critic2 found, and in tests lay up to 0.23 e from those of our DFT code (about 6% of Si's, and 10% of H's). ", "in_order": [{"state": "the surface before the step", "is": "a minimum", "energy_eV": 0.0, "lengths_Å": {"Cl98–Ga70": 3.36, "Hf94–Cl98": 2.41, "Hf94–O79": 3.79, "O79–Ga70": 1.84}, "bonded_neighbours_Å": {"Ga70": "O77 1.80, O79 1.84, O56 1.90, O74 1.91", "O79": "Ga70 1.84, Ga84 1.90, Ga81 1.95", "Hf94": "O82 2.01, O68 2.02, O74 2.09, Cl98 2.41, Cl97 2.54, Cl95 2.57", "Cl98": "Hf94 2.41"}, "bader_charges_e": {"Ga70": 1.92, "O79": -1.28, "Hf94": 2.54, "Cl98": -0.66}, "gap_eV": {"r²SCAN+rVV10": 1.83, "HSE06-D3(BJ)": 2.94}, "band_edges_from_the_vacuum_eV": {"r²SCAN+rVV10": {"highest_filled": -7.49, "lowest_empty": -5.67}, "HSE06-D3(BJ)": {"highest_filled": -8.36, "lowest_empty": -5.41}}, "dipole_e_Å": -1.48}, {"state": "the path's start", "is": "a minimum", "energy_eV": 0.06, "lengths_Å": {"Cl98–Ga70": 3.48, "Hf94–Cl98": 2.61, "Hf94–O79": 2.26, "O79–Ga70": 1.83}, "other_bonds_since_the_reactants": "O49–Zn60, Zn62–O66, Zn62–Cl98, Zn75–Cl97 and O80–Ga81 formed, and Zn62–O80, Zn62–Cl97 and O79–Ga81 parted"}, {"state": "the saddle", "is": "a saddle", "energy_eV": 0.29, "lengths_Å": {"Cl98–Ga70": 2.62, "Hf94–Cl98": 3.31, "Hf94–O79": 2.18, "O79–Ga70": 1.87}, "angles_deg": {"Hf94–Cl98–Ga70": 63, "O79–Ga70–Cl98": 85}, "bonded_neighbours_Å": {"Ga70": "O77 1.81, O79 1.87, O74 1.92, O56 1.96, Cl98 2.62", "O79": "Ga84 1.84, Ga70 1.87, Hf94 2.18", "Hf94": "O68 1.96, O82 2.06, O74 2.15, O79 2.18, Cl97 2.45, Cl95 2.82", "Cl98": "Zn62 2.31, Ga70 2.62"}, "bader_charges_e": {"Ga70": 1.91, "O79": -1.29, "Hf94": 2.54, "Cl98": -0.64}, "gap_eV": {"r²SCAN+rVV10": 2.01, "HSE06-D3(BJ)": 3.08}, "dipole_e_Å": -1.58, "other_bonds_since_the_reactants": "Zn62–O66, Zn62–Cl98 and O80–Ga81 formed, and Zn62–O80 and O79–Ga81 parted"}, {"state": "the path's end", "is": "a minimum", "energy_eV": 0.28, "lengths_Å": {"Cl98–Ga70": 2.54, "Hf94–Cl98": 3.55, "Hf94–O79": 2.17, "O79–Ga70": 1.88}, "bonded_neighbours_Å": {"Ga70": "O77 1.82, O79 1.88, O74 1.93, O56 1.98, Cl98 2.54", "O79": "Ga84 1.84, Ga70 1.88, Hf94 2.17", "Hf94": "O68 1.97, O82 2.06, O74 2.14, O79 2.17, Cl97 2.44, Cl95 2.78", "Cl98": "Zn62 2.32, Ga70 2.54"}, "bader_charges_e": {"Ga70": 1.9, "O79": -1.29, "Hf94": 2.53, "Cl98": -0.63}, "gap_eV": {"r²SCAN+rVV10": 2.02, "HSE06-D3(BJ)": 3.09}, "dipole_e_Å": -1.56, "other_bonds_since_the_reactants": "Zn62–O66, Zn62–Cl98 and O80–Ga81 formed, and Zn62–O80 and O79–Ga81 parted"}]}, "structures": {"about": "Positions in Å of the reacting groups and the atoms that hold them, with the vacuum along +z. The slab is periodic in its plane, so two bonded atoms may be printed a cell apart. The minima and saddles are r²SCAN+rVV10's.", "the path's start": "O56 9.00 3.36 13.31; Zn62 8.10 0.50 16.68; O68 11.78 1.62 15.30; Ga70 8.23 3.31 15.03; O74 9.16 1.67 15.39; O77 6.47 3.09 14.83; O79 9.52 4.11 16.05; O82 11.75 4.05 17.03; Ga84 10.87 5.37 16.09; Hf94 10.68 2.33 16.81; Cl95 12.47 1.95 18.80; Cl97 10.71 -0.25 17.45; Cl98 8.53 2.09 18.28", "the saddle": "O56 8.92 3.33 13.38; Zn62 8.03 0.56 16.74; O68 11.81 1.55 15.24; Ga70 8.21 3.25 15.21; O74 9.22 1.62 15.40; O77 6.45 3.13 14.78; O79 9.73 4.04 15.95; O82 11.79 4.00 17.28; Ga84 11.01 5.32 16.22; Hf94 10.78 2.29 16.73; Cl95 13.13 1.41 18.00; Cl97 10.13 0.39 18.14; Cl98 7.62 2.62 17.68", "the path's end": "O56 8.94 3.35 13.43; Zn62 8.01 0.59 16.77; O68 11.80 1.53 15.21; Ga70 8.19 3.25 15.27; O74 9.22 1.63 15.45; O77 6.46 3.16 14.73; O79 9.73 4.03 16.03; O82 11.84 3.99 17.29; Ga84 11.03 5.32 16.25; Hf94 10.81 2.29 16.73; Cl95 13.12 1.31 17.92; Cl97 10.01 0.60 18.30; Cl98 7.39 2.66 17.61"}, "notes_on_the_results": {"doubts": ["By the path's start, O49–Zn60 and O80–Ga81 formed too. The equation doesn't show that, and the energies include it."]}, "run_times": ["search for the lowest product with the learned potential PET-MAD and D3(BJ), 2 runs (98 atoms): 341 to 524 s each on 16 vCPUs (AMD EPYC, Intel Xeon).", "first guesses at the step's saddles with the learned potential PET-MAD and D3(BJ), 2 runs (98 atoms): 368 to 369 s each on 16 vCPUs (AMD EPYC).", "relaxations with a learned potential, and not DFT, 2 runs (98 atoms): 26 to 60 s each on one shared H100.", "checks of the proposed structures with the learned potential PET-MAD and D3(BJ), 3 runs (98 atoms): 20 to 85 s each on 8 vCPUs (AMD EPYC, Intel Xeon).", "r²SCAN+rVV10 relaxation in VASP, with the learned potential PET-MAD choosing the steps, 10 runs (93 to 98 atoms): 1,051 to 3,368 s each on 32 vCPUs (AMD EPYC, Intel Xeon).", "r²SCAN+rVV10 single point in VASP, after a rough start in RPBE, 13 runs (93 to 98 atoms): 770 to 2,070 s each on 32 vCPUs (AMD EPYC, Intel Xeon).", "r²SCAN+rVV10 relaxation of a molecule in VASP, with the learned potential PET-MAD choosing the steps (5 atoms): 147 s on 8 vCPUs (AMD EPYC).", "r²SCAN+rVV10 single point of a molecule in VASP, after a rough start in RPBE (5 atoms): 165 s on 8 vCPUs (AMD EPYC).", "search for the step's paths with the learned potential PET-MAD and D3(BJ) (98 atoms): 3,234 s on 16 vCPUs (AMD EPYC).", "searches for saddles and their ends with a learned potential, and not DFT, 3 runs (98 atoms): 27 to 107 s each on one shared H100.", "turning groups about their bonds, with no energies: 5 s on 4 vCPUs (AMD EPYC).", "r²SCAN+rVV10 search for saddles and their ends in VASP, with the learned potential PET-MAD choosing the steps (98 atoms): 17,537 s on 32 vCPUs (AMD EPYC).", "rev-vdW-DF2 single point in VASP, after a rough start in RPBE, 4 runs (98 atoms): 763 to 1,188 s each on 16 vCPUs (AMD EPYC, Intel Xeon).", "RPBE single point in VASP, after a rough start in RPBE, 4 runs (98 atoms): 364 to 742 s each on 16 vCPUs (AMD EPYC, Intel Xeon).", "HSE06-D3(BJ) single point in VASP, after a rough start in RPBE, 4 runs (98 atoms): 964 to 2,680 s each on 32 vCPUs (AMD EPYC).", "r²SCAN+rVV10 force constants by finite differences in VASP, 3 runs (98 atoms): 11,708 to 12,328 s each on 32 vCPUs (Intel Xeon)."]}